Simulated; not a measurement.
{"title": "On bare monoclinic ZrO₂(-111), one Zr atom takes 2 dmae", "sort": "removal by an acid", "process": "A model of a step in thermal atomic layer etching. Materials and reagents are varied systematically, so this pair needn't be a known or workable etch.", "surface": "bare monoclinic ZrO₂(-111). The reacting atom is one of the top Zr atoms, chosen for its low coordination. It starts with 6 O as neighbours.", "notation": "Each energy is that of its equation's right side less the left, so it's negative where energy is released. What isn't in square brackets is a gas. dmae is 2-dimethylaminoethoxide.", "series": [{"series": "On oxides, a metal atom takes 2 dmae", "what_changes": "the surface", "here": "bare monoclinic ZrO₂(-111)"}, {"series": "On bare monoclinic ZrO₂(-111), one Zr atom takes 2 of an anionic ligand", "what_changes": "the ligand", "here": "dmae"}, {"series": "On bare monoclinic ZrO₂(-111), one Zr atom takes one dmae after another", "what_changes": "their number", "here": 2}], "method": {"slab": "The slab was cut from the bulk crystal, with 3 trilayers, of which the lowest is held. Its back is bare and relaxed. For this record DFT relaxed all but the 36 held atoms of the slab's 108 (Zr₃₆O₇₂), in a periodic cell of 11.97 by 12.18 Å at 114° (1.33 nm²) that is 27.5 Å high.", "dft": "Plane-wave PAW DFT in our DFT code, with a cutoff of 570 eV (around which the plane waves fade out), the Γ point alone, Gaussian smearing of 0.02 eV and a dipole correction. Each gas is one molecule in a box, at the same cutoff. Structures were converged on r²SCAN+rVV10's own forces, to 0.03 eV/Å unless a doubt says otherwise, by our optimiser, in which a learned potential only chooses the next point. Each energy is then a single point with a search for lower electronic states, magnetic ones included. The values in HSE06-D3(BJ), rev-vdW-DF2, RPBE and ωB97M-V are such single points on r²SCAN+rVV10's structures, and not those methods' own minima or saddles. RPBE has no dispersion term, so can put a state that dispersion binds, as it does a large adsorbed molecule, far too high.", "search": "Each changed surface was searched with the potential PET-MAD-S 1.6, learned from r²SCAN without spin, with D3(BJ) added, in 576 to 768 relaxations from random starts, short hot dynamics, ligands placed anew, hops of anions and hops of protons. Only forms in which every ligand is whole and bonded to the reacting atom, and no other metal atom has moved by over 1.6 Å, were counted. Those counts include a deeper search, from new starts and with more moves of anions, for the surface with 1 dmae on its Zr atom and 1 H on its O atoms and the surface with 2 dmae on its Zr atom and 2 H on its O atoms. More starts were then made from these states' forms and their relatives' (with other ligands, or more or fewer, on this slab or a like one), and most were first relaxed and ranked with a second learned potential. Such a start led DFT to the given form of [the surface with 2 dmae on its Zr atom and 2 H on its O atoms]. This record's counts and times leave out that ranking, and the starts that weren't kept. Molecules' shapes and spins were searched with the learned potential OrbMol-v2. DFT relaxed the lowest one or few of each, and its own lowest is given. A lower form may exist."}, "known_errors": ["This sort missed our check against whether acetylacetone etches oxide powders continuously, a little or not at all, which tests only an order. Over 9 cases, the energy of an atom's whole removal from one flat face in r²SCAN+rVV10 put 7 of 20 like pairs (35%) in the measured order, where the mark was 75% and chance gives 50%. So these energies alone don't tell which oxides an acid etches. No other acid was tested. Split afterwards, 4 of 6 pairs of one valence were right, but only 3 of the other 14. The likely reason is that these energies lack the entropy of the gas that is used up, and so favour a metal that takes more ligands.", "A search with twice the effort and another seed led DFT to a form of one of the changed surfaces over 0.1 eV lower in 11 of 46 repeated cases (by up to 1.33 eV). Those repeats were made without any deeper search. On halides, slabs with 1.5 to 2.1 times the atoms changed 12 cases' energies by 0.076 eV on average (2.1% of their mean size), and by at most 0.22. VASP, on the same structures and where it found the same total moments, changed 26 cases' energies by 0.035 eV on average (1.3% of their mean size), and by at most 0.18. A finer k-mesh changed 24 cases' energies by 0.007 eV on average (0.2% of their mean size), and by at most 0.08.", "With two or more ligands on the atom, one search alone can miss a far lower form. ", "Molecules and crystals passed our check of the changes between like cases, against measured or tabulated enthalpies, which include the vibrations that these energies lack. r²SCAN+rVV10's mean errors, with their shares of the enthalpies' mean size, were 0.17 eV (5%) for 19 sublimations of halides, 0.10 eV (9%) for 13 gaseous dimers and adducts, 0.31 eV (33%) for 9 gas reactions that each exchange two to four F for Cl (half of it from InF₃ alone) and 0.33 eV (35%) for 4 reactions that form gaseous acetylacetonates. In the first two groups its values mostly lie above the enthalpies. On r²SCAN+rVV10's structures the four shares were 4, 8, 50 and 52% in HSE06-D3(BJ); 11, 10, 39 and 46% in rev-vdW-DF2; 43, 42, 41 and 53% in RPBE; 4, 5, 35 and 24% in ωB97M-V.", "Energies are electronic ones, extrapolated to no smearing, with no zero-point, thermal or entropy terms and no spin–orbit coupling. They hold for this slab and coverage, and the slab's size wasn't varied for this case.", "These are differences between minima. No barrier was calculated, nor any decomposition of the ligands, and each gas is the one written molecule, though some would condense or form larger ones."], "doubts": ["Some of these results are doubtful; see the notes after them."], "values": [{"quantity": "energy to take up the last ligand from its acid", "definition": "[the surface with 1 dmae on its Zr atom and 1 H on its O atoms] + Hdmae → [the surface with 2 dmae on its Zr atom and 2 H on its O atoms]", "eV": {"r²SCAN+rVV10": -1.96, "HSE06-D3(BJ)": -2.07, "rev-vdW-DF2": -1.62, "RPBE": 0.27, "ωB97M-V": -2.13}, "agreement": "The 4 methods with dispersion agree on the sign, and span 0.51 eV, or 26% of r²SCAN+rVV10's value. RPBE, without dispersion, has the opposite sign to r²SCAN+rVV10."}], "notes": ["With 1 dmae, 1 of the surface's own O has changed site. That state's energy includes this, on which the methods can differ much.", "With 2 dmae, 1 of the surface's own O has changed site. That state's energy includes this, on which the methods can differ much."], "states": {"about": "All of these are r²SCAN+rVV10's, unless a key names another method. An atom's number is its place in the cell, and a bonded neighbour is any atom within about 1.3 times the sum of the covalent radii. A slab's gap and edges are those of the whole thin slab at its k-points, surface states and underside included, so they aren't the material's own. The dipole is the whole cell's, and is positive where its positive end is on top. Numbers differ from state to state. Positions are those of the reacting atom, its ligands and their bonded neighbours, or of the atoms around a vacancy, with the vacuum along +z.", "each": [{"state": "the starting surface", "formula": "Zr₃₆O₇₂", "bonded_neighbours_Å": {"Zr99": "O106 1.98, O75 2.00, O96 2.13, O78 2.26, O105 2.27, O102 2.28"}, "bonds_that_tie_it_to_the_surface_Å": {"Zr99": [1.98, 2.0, 2.13, 2.26, 2.27, 2.28]}, "bader_charges_e": {"Zr99": 2.65}, "gap_eV": {"r²SCAN+rVV10": 4.17, "HSE06-D3(BJ)": 5.26}, "band_edges_from_the_vacuum_eV": {"r²SCAN+rVV10": {"highest_filled": -6.88, "lowest_empty": -2.71}, "HSE06-D3(BJ)": {"highest_filled": -7.57, "lowest_empty": -2.31}}, "dipole_e_Å": 0.0, "positions_Å": "O75 -0.26 2.79 12.31; O78 -3.07 3.64 12.66; O96 0.11 5.24 13.88; Zr99 -1.19 3.55 13.91; O102 -2.42 1.66 14.27; O105 -2.34 5.45 14.36; O106 0.34 2.67 14.81"}, {"state": "the surface with 1 dmae on its Zr atom and 1 H on its O atoms", "formula": "Zr₃₆C₄H₁₁NO₇₃", "other_starts_relaxed_by_dft_lie_higher_by_eV": [0.0, 0.16, 0.23, 0.3, 0.34], "bonded_neighbours_Å": {"Zr99": "O75 2.06, O96 2.12, O78 2.15, O105 2.18, O109 2.21, O102 2.30, N112 2.46", "H125": "O106 0.96"}, "bonds_that_tie_it_to_the_surface_Å": {"Zr99": [2.06, 2.12, 2.15, 2.18, 2.3]}, "ligands'_bonds_to_metal_atoms_Å": ["dmae: O109–Zr82 2.15, O109–Zr99 2.21, N112–Zr99 2.46"], "rise_from_its_starting_place_Å": 0.03, "bader_charges_e": {"Zr99": 2.67, "O109": -1.25, "N112": -1.08, "sum over the ligands": -0.62}, "gap_eV": {"r²SCAN+rVV10": 4.14, "HSE06-D3(BJ)": 5.23}, "dipole_e_Å": 0.73}, {"state": "the surface with 2 dmae on its Zr atom and 2 H on its O atoms", "formula": "Zr₃₆C₈H₂₂N₂O₇₄", "other_starts_relaxed_by_dft_lie_higher_by_eV": [0.21, 0.36, 0.4, 0.43, 0.48, 0.63], "bonded_neighbours_Å": {"Zr99": "O111 1.98, O96 2.08, O75 2.15, O78 2.19, O127 2.26, O105 2.27, O102 2.30", "H109": "O108 1.00", "H110": "O106 0.96"}, "bonds_that_tie_it_to_the_surface_Å": {"Zr99": [2.08, 2.15, 2.19, 2.27, 2.3]}, "ligands'_bonds_to_metal_atoms_Å": ["dmae: O111–Zr99 1.98, N114–Zr89 2.64", "dmae: O127–Zr82 2.14, O127–Zr99 2.26, N130–Zr88 2.55"], "rise_from_its_starting_place_Å": 0.1, "bader_charges_e": {"Zr99": 2.71, "O111": -1.24, "N114": -1.06, "O127": -1.26, "N130": -1.06, "sum over the ligands": -1.29}, "gap_eV": {"r²SCAN+rVV10": 4.1, "HSE06-D3(BJ)": 5.23}, "band_edges_from_the_vacuum_eV": {"r²SCAN+rVV10": {"highest_filled": -5.63, "lowest_empty": -1.53}, "HSE06-D3(BJ)": {"highest_filled": -6.36, "lowest_empty": -1.13}}, "dipole_e_Å": 0.88, "positions_Å": "O75 -0.25 2.57 12.42; O78 -3.06 3.63 12.73; Zr82 1.50 1.71 13.26; Zr88 2.01 5.70 13.50; Zr89 -4.27 2.03 13.52; O96 0.02 5.17 13.66; Zr99 -1.29 3.58 14.01; O102 -2.32 1.53 14.11; O105 -2.38 5.55 14.31; O106 -3.94 8.76 15.52; O108 -5.26 6.48 14.90; H109 -4.74 7.24 15.27; H110 -3.12 8.68 16.01; O111 -1.79 3.48 15.92; C112 -2.63 3.78 16.98; C113 -4.10 3.55 16.70; N114 -4.48 2.22 16.14; C115 -3.71 1.12 16.76; C116 -5.89 2.01 16.51; H117 -2.32 3.19 17.86; H118 -2.55 4.84 17.27; H119 -4.62 3.68 17.67; H120 -4.50 4.31 16.03; H121 -2.66 1.24 16.51; H122 -4.07 0.17 16.36; H123 -3.84 1.12 17.85; H124 -6.24 1.06 16.13; H125 -6.50 2.83 16.12; H126 -6.00 2.02 17.61; O127 0.65 2.83 14.88; C128 1.07 2.97 16.21; C129 2.09 4.08 16.47; N130 1.76 5.46 16.03; C131 0.45 5.88 16.56; C132 2.77 6.37 16.62; H133 0.18 3.13 16.83; H134 1.55 2.05 16.56; H135 2.26 4.09 17.56; H136 3.05 3.83 16.00; H137 -0.35 5.25 16.16; H138 0.29 6.92 16.29; H139 0.44 5.80 17.65; H140 2.62 7.38 16.24; H141 3.77 6.02 16.38; H142 2.65 6.40 17.71"}, {"state": "Hdmae", "formula": "C₄H₁₁NO", "bonded_neighbours_Å": {"H1": "O2 0.97"}, "bader_charges_e": {"H1": 0.57, "O2": -1.14, "N5": -1.05}}]}, "notes_on_the_results": {"doubts": ["In the surface with 2 dmae on its Zr atom and 2 H on its O atoms the ligands come within 2.6 Å of their periodic images, so its energy is that of a crowded layer."]}, "run_times": ["r²SCAN+rVV10 relaxation in our DFT code, with the learned potential PET-MAD choosing the steps, 14 runs (108 to 142 atoms): 32 to 224 s each on 16 vCPUs (AMD EPYC, Intel Xeon, Intel Xeon 6975P-C).", "r²SCAN+rVV10 single point in our DFT code, with a search for lower electronic states, 14 runs (108 to 142 atoms): 66 to 406 s each on 16 vCPUs (AMD EPYC, AMD EPYC 9755, Intel Xeon, Intel Xeon 6975P-C).", "search for low forms with the learned potential PET-MAD and D3(BJ), 5 runs (111 to 142 atoms): 1,703 to 4,930 s each on 16 vCPUs (AMD EPYC, Intel Xeon).", "search for low forms with the learned potential PET-MAD and D3(BJ), 2 runs (108 to 111 atoms): 1,792 to 2,085 s each on 32 vCPUs (AMD EPYC, Intel Xeon).", "rev-vdW-DF2 single point in our DFT code, with a search for lower electronic states, 3 runs (108 to 142 atoms): 32 to 106 s each on 16 vCPUs (AMD EPYC, AMD EPYC 9755, Intel Xeon 6975P-C).", "RPBE single point in our DFT code, with a search for lower electronic states, 3 runs (108 to 142 atoms): 24 to 96 s each on 16 vCPUs (AMD EPYC, AMD EPYC 9755).", "HSE06-D3(BJ) single point in our DFT code, with a search for lower electronic states (108 atoms): 20 s on one H200.", "ωB97M-V single point in our DFT code, with a search for lower electronic states (108 atoms): 36 s on one H200.", "HSE06-D3(BJ) single point in our DFT code, with a search for lower electronic states, 2 runs (125 to 142 atoms): 20 to 25 s each on one H100.", "ωB97M-V single point in our DFT code, with a search for lower electronic states, 2 runs (125 to 142 atoms): 48 to 58 s each on one H100.", "search for a molecule's low forms with the learned potential OrbMol-v2 (17 atoms): 43 s on 8 vCPUs (AMD EPYC).", "r²SCAN+rVV10 relaxation of a molecule in our DFT code, with the learned potential OrbMol-v2 choosing the steps (17 atoms): 22 s on 16 vCPUs (AMD EPYC).", "r²SCAN+rVV10 single point of a molecule in our DFT code, with a search for lower electronic states (17 atoms): 51 s on 8 vCPUs (AMD EPYC).", "rev-vdW-DF2 single point of a molecule in our DFT code, with a search for lower electronic states (17 atoms): 31 s on 8 vCPUs (AMD EPYC).", "RPBE single point of a molecule in our DFT code, with a search for lower electronic states (17 atoms): 18 s on 8 vCPUs (AMD EPYC).", "HSE06-D3(BJ) single point of a molecule in our DFT code, with a search for lower electronic states (17 atoms): 17 s on one H200.", "ωB97M-V single point of a molecule in our DFT code, with a search for lower electronic states (17 atoms): 19 s on one H200."]}